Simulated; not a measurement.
{"formula": "BaCo(CO3)F2", "space_group": "P6_3", "property": "altermagnetism and spin splitting", "method": {"name": "r²SCAN+U (U = 2.3 eV on Co)", "program": "dft", "known_error": "Its classing of a given order agreed with a second analysis for all 137 antiferromagnets in our tests, so it is as sure as the calculated order and structure."}, "notes": ["These values belong to the calculated collinear order, which may well not be the real one, and another order would have others.", "The remaining notes are on the crystal's structure and ground state.", "In our tests on oxides, the gap in r²SCAN with a U missed measured ones by 0.5 eV on average, and was about as often too wide as too narrow.", "r²SCAN+U can choose the wrong magnetic order, or give one to a crystal that really has none.", "With a U, an order of the d orbitals can distort a crystal far more than it really does."], "values": {"is_altermagnet": false, "largest_spin_moment_within_a_sphere_μB": 2.56, "best_other_order_less_best_altermagnet_meV_per_magnetic_atom": -3.6}, "structure": {"cell": {"a": 4.866, "c": 9.827}, "sites": [["Ba", "2a", 0, 0, 0], ["Co", "2b", "1/3", "2/3", 0.248], ["C", "2b", "1/3", "2/3", 0.7585], ["O", "6c", 0.1082, 0.3768, 0.7583], ["F", "2b", "1/3", "2/3", 0.0482], ["F", "2b", "1/3", "2/3", 0.4575]], "relaxed_in": "r²SCAN+U (U = 2.3 eV on Co)", "starting_structure": "a calculated one from the Open Quantum Materials Database"}, "ground_state": {"method": "r²SCAN+U", "program": "dft", "energy_above_hull_meV_per_atom": 11, "magnetic_order": "antiferromagnetic"}, "notes_on_the_results": {"notes": ["In the calculated order, spins are opposed in 2/3 of the Co–Co pairs at 4.87 Å and in 1/3 at 5.66 Å. The real crystal's pattern can be another.", "It isn't an altermagnet, since a translation takes one spin's atoms to the other's, which makes the two spins' bands the same at every k-point. Of the orders that were searched, the best altermagnet lies 3.6 meV per Co higher. That compares the best order of each sort on the structure and k-points of the search's rougher runs, and so leaves out what each gains by relaxing.", "The remaining notes are on the crystal's structure and ground state.", "The crystal's relaxation began in space group P6_3/m with 16 atoms in the primitive cell, and didn't keep that symmetry."]}}